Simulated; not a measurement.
{"formula": "Ca2NiIr3Ga4", "space_group": "P-4m2", "property": "orbital make-up of the electronic states", "method": {"name": "r²SCAN, with Löwdin's projections of the states", "program": "our DFT code", "known_error": "In our tests on 61 crystals, our DFT code and VASP agreed within 0.05 eV on a centre and 1 point on a share nine times in ten, but another choice of orbitals often changes a share by 10 to 60% of itself, and typically moves a centre by 0.1 eV, or by 0.3 for an early metal's d and 0.7 for a metal's p."}, "notes": ["Our DFT code projects the states on free atoms' orbitals, made orthogonal by Löwdin's method, and our own script averages over energy, so counts and shares are approximate.", "A shell's centre is the mean energy of the middle 80% of its filled states, over all its element's atoms, and its marks are the means around their 10% and 90% points. Its count includes its share of the bonds, so a formally empty shell has one too.", "Energies are from the Fermi level, and states are counted down to −12 eV, or −17 for Ga 4s and Ga 4p. A shell may have gaps between its marks, so its centre is a mean and needn't be a level. Weight in a distant band can pull a mark far out, and the centre too.", "Densities of states are of both spins, and are converged to about 5%, except beside narrow peaks and in dips. Those at the Fermi level are averaged over about 0.1 eV, so beside a steep edge they take in its tail.", "The rest of the states lies in shells that aren't named, such as most elements' outer s, or in no orbital, as between the atoms. Most metals' empty p shells aren't projected on, so their neighbours' counts and shares take in part of that weight.", "The empty d shell of Ca is projected on for the shares, and not for the counts.", "The d shell of Ca is wide enough to take in part of the neighbours' states, so its weight at the Fermi level can be too high.", "These states are calculated without spin–orbit coupling, which would split Ir 5d."], "structure": {"cell": {"a": 4.126, "c": 10.403}, "sites": [["Ca", "2g", 0, 0.5, 0.2458], ["Ni", "1a", 0, 0, 0], ["Ir", "1b", 0.5, 0.5, 0], ["Ir", "2g", 0, 0.5, 0.6365], ["Ga", "1c", 0.5, 0.5, 0.5], ["Ga", "1d", 0, 0, 0.5], ["Ga", "2g", 0, 0.5, 0.8746]], "relaxed_in": "r²SCAN", "starting_structure": "a calculated one from the Alexandria database"}, "values": {"filled_shells": {"Ni 3d": {"electrons_per_atom": 8.9, "centre_eV": -1.66, "lower_mark_eV": -3.0, "upper_mark_eV": -1.0}, "Ir 5d": {"electrons_per_atom": 8.3, "centre_eV": -2.57, "lower_mark_eV": -4.5, "upper_mark_eV": -1.2}, "Ga 4s": {"electrons_per_atom": 1.2, "centre_eV": -7.0, "lower_mark_eV": -9.1, "upper_mark_eV": -2.7}, "Ga 4p": {"electrons_per_atom": 2.3, "centre_eV": -3.41, "lower_mark_eV": -6.7, "upper_mark_eV": -0.8}}, "states_at_the_fermi_level_per_eV_per_atom": 0.34, "mean_states_per_eV_per_atom_in_ranges_from_the_fermi_level": {"−1.5 to 0 eV": 0.69, "−0.3 to 0 eV": 0.37, "0 to 0.3 eV": 0.35, "0 to 1.5 eV": 0.45}, "shares_at_the_fermi_level_percent": {"Ga 4p": 32, "Ir 5d": 31, "Ca 3d": 10, "Ni 3d": 9, "Ga 4s": 6, "the rest": 11}, "states_at_the_fermi_level_per_eV_per_atom_of_its_element": {"Ca 3d": 0.18, "Ni 3d": 0.29, "Ir 5d": 0.36, "Ga 4s": 0.055, "Ga 4p": 0.28}}, "ground_state": {"method": "r²SCAN", "program": "our DFT code", "energy_above_hull_meV_per_atom": 3, "magnetic_order": "none"}, "notes_on_the_results": {"notes": ["Within 1.5 eV of the Fermi level the density of states, per eV and atom and averaged over about 0.1 eV, is highest (1.46) at −1.40 eV. Within 1.5 eV of the Fermi level it is lowest (0.34) at −0.35 eV."]}, "run_times": {"this_property": ["Our DFT code, r²SCAN single point with density of states, 2 runs (10 atoms, 324 k-points, 1,792-point k-mesh for the density of states): 34 to 40 s each on 16 vCPUs (AMD EPYC).", "Of these, the runs added for the analysis of the shells (methods run: r²SCAN) used 11 vCPU-minutes.", "Of these, the runs added for the analysis of the Fermi level (methods run: r²SCAN) used 9.1 vCPU-minutes.", "A calculation may also rest on runs that weren't added for it."]}}